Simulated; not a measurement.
{"formula": "BaS4O13", "space_group": "C2/c", "property": "lattice thermal conductivity", "of": {"temperature_K": 300}, "method": {"name": "the phonons' Boltzmann equation with three-phonon, four-phonon and isotope scattering, and wave-like tunnelling between branches, on forces from r²SCAN", "program": "The DFT code, phono3py 4.13 and FourPhonon 1.3, with our own scripts for the force constants", "known_error": "In our tests near 300 K, some in PBEsol, crystals that were too anharmonic for this method or had imaginary modes came out at 0.3 to 4 times the measured value."}, "notes": ["The crystal is taken as perfectly ordered, and any mixing of its elements on one kind of site, as in a solid solution, would usually lower the conductivity, and greatly if their masses differ widely.", "An element's sites are numbered in the order in which the structure lists them.", "Wavevectors q are in the reciprocal axes of the conventional cell.", "The remaining notes are on the crystal's structure and ground state.", "The gap in r²SCAN is typically 20 to 30% too narrow, by our tests."], "caution": "Some of these results are doubtful; see the notes after them.", "values": {"conductivity_W_per_m_K": null}, "structure": {"cell": {"a": 9.312, "b": 11.847, "c": 9.63, "beta": 98.3}, "sites": [["Ba", "4e", 0, 0.1968, 0.25], ["S", "8f", 0.0964, 0.3274, 0.8821], ["S", "8f", 0.243, 0.0446, 0.5755], ["O", "4e", 0, 0.6092, 0.25], ["O", "8f", 0.0024, 0.2603, 0.9527], ["O", "8f", 0.1292, 0.0152, 0.1293], ["O", "8f", 0.1399, 0.4313, 0.9713], ["O", "8f", 0.157, 0.3938, 0.3257], ["O", "8f", 0.2097, 0.0919, 0.4377], ["O", "8f", 0.2152, 0.2743, 0.8302]], "relaxed_in": "r²SCAN", "starting_structure": "a calculated one from the Materials Project"}, "ground_state": {"method": "r²SCAN", "program": "dft", "energy_above_hull_meV_per_atom": 0, "magnetic_order": "none"}, "notes_on_the_results": {"notes": ["The conductivity isn't settled, since the calculation gives its phonons a mean width of 15.2% of their frequencies, counting none as over 100%, which is too wide for the method, whose limit is 8%. That width may be the method's error, since the crystal has stiff bonds, with phonons up to 1436 cm⁻¹, and where such bonds swing, as in a molecular ion, this method can overstate four-phonon scattering. Without four-phonon scattering, whose calculated rates are unsure once they are so high, the mean width would be 2.5%. The fitted force constants give no imaginary phonon.", "The solution itself came to 0.67 W/(m K), as a mean over directions. That and the figures below may be far off, and count as no values. In our tests, crystals that were too anharmonic mostly came out at 0.4 to 0.9 times their measured conductivities, but CuI at 4 times. The force constants were fitted to the forces in 70 randomly displaced supercells, with Born charges found by perturbation theory with r²SCAN.", "By direction, the solution came to 0.70 W/(m K) along a, 0.64 along b and 0.65 along c, and its principal values are 0.59, 0.64 and 0.79. The lowest lies 34° from c.", "The heat capacity is 1.83 MJ/(m³ K). In displacements as large as classical thermal motion's, the cubic forces are 14% of the harmonic ones. The strongest bonds set that figure, which says little of a loosely held atom. Over all the modes, most of which carry little heat, the phonons' widths are on average 15.2% of their frequencies, and would be 2.5% without four-phonon scattering. Four-phonon collisions make 39% of the scattering of those that carry the heat.", "Half of the heat is carried by phonons below 32 cm⁻¹, and nine tenths below 485, in a spectrum that reaches 1436 and whose widest gap runs from 966 to 1093. Half is carried by free paths of over 5.6 nm, in modes that hold 0.64% of the heat capacity. Half is carried by phonons that are faster than 2.0 km/s, and half by those that live longer than 2.3 ps. These medians follow whichever modes still carry the heat, so more scattering can raise them.", "By frequency, in steps of 100 cm⁻¹ from zero, the shares of the heat are 81, 3, 2, 0, 5 and 6%, with 3% above 600. By branch, counted from the lowest at each wavevector, the first 6 carry 21, 23, 24, 4, 2 and 2%, and the other 102 together 24%.", "These are the 8 modes with the largest shares of the heat on this mesh of 150 wavevectors, each with its number of equivalent wavevectors, its frequency, speed and lifetime, and their joint share: branch 3 at q = (1/5, 0, 0), ×2, 26 cm⁻¹, 3.9 km/s, 7.1 ps, 6.2%; branch 2 at q = (0, 0, 1/5), ×2, 16 cm⁻¹, 2.4 km/s, 13 ps, 4.2%; branch 3 at q = (0, 0, 1/5), ×2, 26 cm⁻¹, 3.9 km/s, 4.5 ps, 3.8%; branch 3 at q = (0, 1/3, 0), ×2, 29 cm⁻¹, 3.1 km/s, 4.5 ps, 3.5%; branch 2 at q = (0, 1/3, 0), ×2, 27 cm⁻¹, 2.6 km/s, 5.9 ps, 3.4%; branch 3 at q = (0, 1/3, 1/5), ×4, 40 cm⁻¹, 2.8 km/s, 3.0 ps, 3.1%; branch 1 at q = (1/5, 1/3, 0), ×4, 23 cm⁻¹, 1.9 km/s, 4.5 ps, 2.0%; branch 1 at q = (0, 1/3, 1/5), ×4, 20 cm⁻¹, 2.0 km/s, 4.0 ps, 2.0%. The modes nearest Γ also stand for the longer waves that the mesh misses, so their shares, and those of the lowest frequencies, depend on the mesh. The four-phonon rates are sampled at random, so the lifetime and share of a mode that is scattered mostly that way can be far off.", "It would be 50% higher without four-phonon scattering, the same with one isotope of each element, and the same by relaxation times. Tunnelling between modes gives 57% of it, or 0.38 W/(m K), which is left out of the shares of the heat above. Our own correction for the longest sound waves, which phono3py's mesh samples poorly, gives 8% of the conductivity. In grains of 100 nm, whose walls scatter every phonon, it is 0.65 W/(m K), or 97% as much. Of the heat in those grains, tunnelling aside, half is carried below 36 cm⁻¹ and nine tenths below 498, and the lowest three branches carry 66%. With the bulk crystal's tunnelling, the conductivity within such a grain is 0.67 W/(m K) along a, 0.62 along b and 0.62 along c. Tunnelling isn't calculated again for the mean values without four-phonon scattering, with one isotope of each element and in grains, but is held at 0.38 W/(m K).", "By the fitted force constants, the lowest optical mode at Γ is 46 cm⁻¹, with 66% of its kinetic energy on O (20% on O6 and 11% on O2) and 34% on S (21% on S2 and 13% on S1); and the lowest mode of the waves that double the cell, at q = (0, 0, 1/2), is 32 cm⁻¹, moving the atoms mostly along b, with 49% of its kinetic energy on O, 27% on S (15% on S2 and 13% on S1) and 23% on Ba. Under 40 cm⁻¹ the fit can be off by tens of cm⁻¹, and can hide a weak instability.", "At 300 K its phonons are strongly damped. Heat then also shifts their frequencies, which is left out, and can change the value by a third or more. The widths and the four-phonon share may be too high, and the conductivity too low, since the crystal has stiff bonds, with phonons up to 1436 cm⁻¹, and where such bonds swing, as in a molecular ion, this method can overstate four-phonon scattering.", "A separate calculation of its harmonic spectrum, by frozen waves, found no imaginary mode at its own wavevectors."]}, "run_times": {"this_property": ["Drawing of randomly displaced supercells: 3 s on 4 vCPUs (AMD EPYC).", "r²SCAN single point, 72 runs: from 9 s (144 atoms, 1 k-point) to 46 s (180 atoms, 4 k-points) on 16 vCPUs (AMD EPYC), summing to 22 min.", "r²SCAN single point, 2 runs (108 atoms, 1 k-point): 18 to 20 s each on 4 vCPUs (AMD EPYC).", "r²SCAN DFPT permittivity and Born charges with their ground state (36 atoms, 18 k-points, further k-points of its own for the field's response): 21 s on 16 vCPUs (AMD EPYC).", "phono3py and FourPhonon, phonon Boltzmann transport with three-phonon scattering and randomly sampled four-phonon processes, after a fit of force constants to given forces (36 atoms, 150 three-phonon q-points): 13 min on 16 vCPUs (Intel Xeon).", "Together these used 9.4 vCPU-hours."]}}